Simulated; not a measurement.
{"formula": "KCdSeF", "space_group": "P6_3mc", "property": "spin–orbit splittings at the band edges", "method": {"name": "r²SCAN with spin–orbit coupling", "program": "dft", "known_error": "In our tests on 11 semiconductors with no atom heavier than tellurium, r²SCAN's split-off energies were typically 5% under the measured ones (in Carrier and Wei, arXiv:cond-mat/0403409), while its gaps are usually too narrow, and its spin splittings have had only one test against measurement (Sakano et al., arXiv:1205.3005)."}, "notes": ["The bands, and so the gap, were made self-consistent with spin–orbit coupling, with no atom moved.", "The remaining notes are on the crystal's structure and ground state.", "The gap in r²SCAN+rVV10 is typically 20 to 30% too narrow, by our tests."], "values": {"r²SCAN_gap_without_the_coupling_eV": 2.07, "r²SCAN_gap_with_the_coupling_eV": 1.96, "valence_top_at": "Γ", "conduction_bottom_at": "Γ", "valence_spin_splitting_meV": 0, "valence_spin_splitting_coefficient_α_eV_Å": "under 0.05", "conduction_spin_splitting_meV": 0, "conduction_spin_splitting_coefficient_α_eV_Å": 0.19}, "structure": {"cell": {"a": 4.313, "c": 12.262}, "sites": [["K", "2b", "1/3", "2/3", 0], ["Cd", "2a", 0, 0, 0.2382], ["Se", "2b", "1/3", "2/3", 0.3034], ["F", "2a", 0, 0, 0.06]], "relaxed_in": "r²SCAN+rVV10", "starting_structure": "a calculated one from the Alexandria database"}, "ground_state": {"method": "r²SCAN+rVV10", "program": "dft", "energy_above_hull_meV_per_atom": 39, "magnetic_order": "none"}, "notes_on_the_results": {"notes": ["Without the coupling, neither edge is a threefold level that lies clear of the other bands, so no split-off energy is given.", "Spins at the valence edge: the band's two branches lie within 1 meV of each other. Near Γ they have no splitting that is linear in k, or one with a coefficient under 0.05 eV Å.", "Spins at the conduction edge: the band's two branches lie within 1 meV of each other. Near Γ they part by 2αk, with a linear coefficient α of 0.19 eV Å across [0 0 1] and next to nothing along it. The spins circle round the point at right angles to k, in Rashba's pattern. Their component along any one axis makes up at most 50% of their squared length, with each direction of k weighted by its splitting squared. Rashba's pattern makes up 100% of the spins' squared length, with the same weights."]}, "run_times": {"this_property": ["r²SCAN single point, 2 runs (8 atoms): 10 s (54 k-points) and 14 s (243 k-points) on 4 vCPUs (Intel Xeon).", "r²SCAN single point with band energies, 2 runs (8 atoms, 54 k-points): 4 s (bands at 3 k-points) and 9 s (bands at 48 k-points) on 4 vCPUs (AMD EPYC).", "r²SCAN+SOC single point with band energies (8 atoms, 54 k-points, with a search for the band edges over many further k-points): 10 s on 16 vCPUs (AMD EPYC).", "Together these used 5.1 vCPU-minutes."]}}